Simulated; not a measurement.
{"formula": "LaNbO4", "space_group": "I4_1/a", "property": "spin–orbit splittings at the band edges", "method": {"name": "r²SCAN with spin–orbit coupling", "program": "dft", "known_error": "In our tests on 11 semiconductors with no atom heavier than tellurium, r²SCAN's split-off energies were typically 5% under the measured ones (in Carrier and Wei, arXiv:cond-mat/0403409), while its gaps are usually too narrow, and its spin splittings have had only one test against measurement (Sakano et al., arXiv:1205.3005)."}, "notes": ["The bands, and so the gap, were made self-consistent with spin–orbit coupling, with no atom moved.", "The crystal has an inversion, which with time reversal keeps every level twofold, so no band's spins are split.", "Coordinates of k are in the reciprocal axes of the conventional cell.", "The remaining notes are on the crystal's structure and ground state.", "In a wide-gap oxide of Ti, V, Nb, Ta, Mo or W, the gap in r²SCAN is typically 0 to 15% below the measured edge of absorption, by our tests."], "structure": {"origin_choice": 2, "cell": {"a": 5.406, "c": 11.625}, "sites": [["La", "4a", 0, 0.25, 0.125], ["Nb", "4b", 0, 0.25, 0.625], ["O", "16f", 0.1609, 0.0067, 0.7109]], "relaxed_in": "r²SCAN", "starting_structure": "a calculated one from the Materials Project"}, "values": {"r²SCAN_gap_without_the_coupling_eV": 4.68, "r²SCAN_gap_with_the_coupling_eV": 4.67, "valence_top_at": "near k = (0.01, 0.36, 1)", "conduction_bottom_at": "near k = (0.4, 0.52, 0.01)", "valence_spin_splitting_meV": 0, "valence_spin_splitting_coefficient_α_eV_Å": 0, "conduction_spin_splitting_meV": 0, "conduction_spin_splitting_coefficient_α_eV_Å": 0}, "measured": ["Measured on LaNbO4 (monoclinic fergusonite, C2/c): band gap 4.35 eV (powder, UV-vis diffuse reflectance).", "Measured on LaNbO4 (C2/c): optical gap 4.35 eV (from a fit that allows for excitons, at an unstated temperature, by diffuse reflectance, on a powder)."], "ground_state": {"method": "r²SCAN", "program": "dft", "energy_above_hull_meV_per_atom": 0, "magnetic_order": "none"}, "notes_on_the_results": {"notes": ["Without the coupling, neither edge is a threefold level that lies clear of the other bands, so no split-off energy is given."]}, "run_times": {"this_property": ["r²SCAN+SOC single point with band energies (12 atoms, 75 k-points, with a search for the band edges): 1.8 min on 16 vCPUs (Intel Xeon)."]}}